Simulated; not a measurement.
{"formula": "SrSnN", "space_group": "P4/nmm", "property": "electric field gradients and quadrupole couplings", "method": {"name": "r²SCAN", "program": "dft", "known_error": "In our tests on 74 crystals, 83 quadrupole couplings of various elements lay typically 10% from the measured ones, and within 25% four times in five, though small ones can be far off."}, "notes": ["The gradients are for atoms at rest. Vzz is the tensor's principal value of largest size. A coupling is the size of eQVzz/h, for the isotope's tabulated quadrupole moment Q (Stone, IAEA, INDC(NDS)-0833, 2021).", "Spin–orbit coupling is left out, which can move the gradients at and beside Sn. In our tests it moved some heavy elements' by next to nothing, and Bi's in Bi₂Se₃ by over half."], "caution": "Some of these results are doubtful; see the notes after them.", "values": {"sites": {"Sr": {"Vzz_1e21_V_per_m2": 1.82, "asymmetry": 0.0, "isotope": "87Sr", "quadrupole_coupling_size_MHz": 13.4, "highest_NQR_line_MHz": 2.24}, "Sn": {"Vzz_1e21_V_per_m2": -19.0, "asymmetry": 0.0}, "N": {"Vzz_1e21_V_per_m2": 5.06, "asymmetry": 0.0, "Vzz_axis": "along c (towards a neighbouring Sn)", "isotope": "14N", "quadrupole_coupling_size_MHz": 2.5, "highest_NQR_line_MHz": 1.87}}}, "structure": {"origin_choice": 2, "cell": {"a": 4.007, "c": 7.908}, "sites": [["Sr", "2c", 0.25, 0.25, 0.1494], ["Sn", "2c", 0.25, 0.25, 0.574], ["N", "2c", 0.25, 0.25, 0.8334]], "relaxed_in": "r²SCAN", "starting_structure": "a calculated one from the Alexandria database"}, "ground_state": {"method": "r²SCAN", "program": "dft", "energy_above_hull_meV_per_atom": 53, "magnetic_order": "none"}, "notes_on_the_results": {"notes": ["By Löwdin's projections, N's p orbital along the axis of Vzz holds 1.23 electrons, and the two across it 1.49 each on average. These counts move charge from anions to cations, so they compare only between sites with like neighbours, and to about 0.03 electron. In our tests such counts followed large changes of a gradient, but not always those of about 10%.", "At Sr and Sn, a coarser mesh of k-points may change the gradient by up to a quarter, or by 0.04 × 10²¹ V/m² where it is small."]}, "run_times": {"this_property": ["r²SCAN single point with electric field gradients (6 atoms, 3,150 k-points): 8 s on 16 vCPUs (AMD EPYC).", "r²SCAN single point with electric field gradients (6 atoms, 1,440 k-points): 11 s on 4 vCPUs (AMD EPYC).", "r²SCAN single point (6 atoms, 720 k-points): 12 s on 4 vCPUs (AMD EPYC).", "Together these used 3.7 vCPU-minutes."]}}